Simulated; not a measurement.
{"formula": "SrZnHf2N4", "space_group": "Cmcm", "property": "Bader charges", "method": {"name": "r²SCAN, with Bader's analysis of the density", "program": "our DFT code", "known_error": "In our tests on over 100 crystals, our DFT code's and VASP's mean charges of an element differed by 0.01 e in the median, and by about 0.3 e at most, in perchlorates, where our DFT code's match a calculation with all the electrons."}, "notes": ["Sites are numbered by element in the order of the structure's list, and are given only where an element's atoms differ by 0.05 e or more.", "A Bader charge is not an oxidation state: in a salt it's usually smaller, and in an alloy it also counts how the atoms share the space.", "Our own script averages the atoms' charges, and gives any maximum of the density on a bond between two like atoms of a non-metal or metalloid to those atoms.", "The values leave out spin–orbit coupling."], "values": {"mean_charges_e": {"Sr": 1.49, "Zn": 0.95, "Hf": 2.39, "N": -1.81}, "charges_of_unlike_sites_e": {"N1": -1.87, "N2": -1.76, "N3": -1.79}, "mean_basin_volumes_Å3": {"Sr": 15.9, "Zn": 9.3, "Hf": 10.9, "N": 14.2}}, "structure": {"cell": {"a": 3.307, "b": 11.067, "c": 11.354}, "sites": [["Sr", "4c", 0, 0.1017, 0.25], ["Zn", "4c", 0, 0.834, 0.25], ["Hf", "8f", 0, 0.3661, 0.0506], ["N", "4a", 0, 0, 0], ["N", "4c", 0, 0.4301, 0.25], ["N", "8f", 0, 0.2585, 0.6022]], "relaxed_in": "r²SCAN", "starting_structure": "a calculated one from the Alexandria database"}, "ground_state": {"method": "r²SCAN", "program": "our DFT code", "energy_above_hull_meV_per_atom": 0, "magnetic_order": "none"}, "notes_on_the_results": {"notes": ["The remaining notes are on the crystal's structure and ground state.", "At its size, the gap in r²SCAN is typically 20 to 40% too narrow, by our tests, and can be under half the real one."]}, "run_times": {"this_property": ["Our DFT code, r²SCAN single point with Bader charges (16 atoms, 192 k-points): 35 s on 4 vCPUs (AMD EPYC)."]}}